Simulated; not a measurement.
{"formula": "CeRhIn5", "space_group": "P4/mmm", "property": "the elastic constants, and the bulk, shear and Young's moduli", "method": {"name": "small strains, starting from the crystal as relaxed in r²SCAN", "program": "our DFT code", "run_in": "r²SCAN", "as_run": ["Our DFT code strained the relaxed crystal, in r²SCAN."], "in_general": "The cell is strained slightly along each independent direction, its atoms are relaxed, and the elastic constants are read from the stresses, in the ground state's own method and magnetic order. The moduli are Hill's means for a dense polycrystal at 0 K. They say how a perfect crystal gives at first, and nothing of when it yields or breaks. Our DFT code, VASP or ABINIT gives the forces and stresses, and our own scripts fit the constants to them. Outside our DFT code they also relax the atoms, and they correct VASP's stress for its cutoff."}, "notes": ["Our DFT code strained the relaxed crystal, in r²SCAN."], "caution": "Some of these results are doubtful; see the notes after them.", "values": {"bulk_modulus_in_GPa": null, "shear_modulus_in_GPa": null, "Young's_modulus_in_GPa": null}, "structure": {"cell": {"a": 4.686, "c": 7.53}, "sites": [["Ce", "1a", 0, 0, 0], ["Rh", "1b", 0, 0, 0.5], ["In", "1c", 0.5, 0.5, 0], ["In", "4i", 0, 0.5, 0.3051]], "relaxed_in": "r²SCAN", "starting_structure": "a calculated one from the Materials Project"}, "notes_on_the_results": {"notes": ["Stiffness: no reliable result. The energy jumps in a strained cell, as it does where the electrons end in another state, so the stresses give no reliable elastic constants.", "A linear fit to the stresses all the same gives, in GPa, C₁₁ = 138, C₁₂ = 35.9, C₁₃ = 48.3, C₃₃ = 125, C₄₄ = 44.2, C₆₆ = 42.1 (atoms relaxed under strains of about 2%, x along a and y in the plane of a and b). Hill's mean of those gives a bulk modulus of 74.0 GPa and a shear modulus of 43.8 GPa. These numbers may be far off, and don't count as results."]}, "run_times": {"this_calculation": ["Our DFT code, r²SCAN relaxation in a fixed cell for the elastic constants, 5 runs (14 atoms, 10×10×10 k-mesh, spin-polarised): from 4.0 min (3 steps) to 19 min (5 steps) on 16 vCPUs (Intel Xeon), summing to 50 min."]}}